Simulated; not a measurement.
{"reaction": "[Fe(C₂O₄)₂(H₂O)₂]⁻ + C₂O₄²⁻ ⇌ [Fe(C₂O₄)₃]³⁻ + 2 H₂O", "what": "Binding of C₂O₄²⁻, to give Fe(III) with 3 × oxalate, at a net charge of −3", "ligand": {"name": "oxalate", "as_a_neutral_molecule": "C₂H₂O₄", "SMILES_without_its_movable_protons,_and_with_its_donors_numbered": "[O-:1]C(=[O:2])C([O-:3])=[O:4]"}, "about": "An equilibrium in water at 25 °C and infinite dilution, of the sort that decides what wet etches, cleans and polishes dissolve and keep in solution. A complex here has one central atom, and is given in its lowest form found, with whatever number of bound waters that has. Ions and ligands are crossed to fill series, so many of these species would really precipitate, polymerise or react further, or form too slowly to be seen, and none of that is considered.", "series": ["Binding of C₂O₄²⁻, to give M(III) with 3 × oxalate, at a net charge of −3", "Binding of L, with a charge of −2, to give Fe(III) with 3 × L, at a net charge of −3", "Binding of C₂O₄²⁻, to give Fe(III) with n × oxalate, at a net charge of +3 − 2n"], "method": {"solvent": "There are two models of the water, both inside a continuum. The fuller one gives each solute 12 explicit outer waters, beyond any that are bound to its centre. The other has no outer waters. The continuum has no hydrogen bonds, and hydrates small or highly charged ions too weakly, so without outer waters a reaction that neutralises charge is often too favourable by many powers of ten.", "structures": "The learned potential OrbMol-v2, with a cheap continuum and corrections from DFT, searched the number of bound waters, the donors, the protons' places, the shape and the conformation. The lowest forms were then relaxed in B3LYP-D4 by PySCF, in C-PCM water with SMD's radii, with def2-SVP on H to F, def2-TZVP on heavier atoms (less the main groups' f functions), and diffuse functions on N, chalcogens and halogens. They were ranked by their free energy in ωB97M-V, the main method, less 8 kJ/mol for each bound water, which is our estimate of its gain from outer waters. The lowest was given outer waters, as were any close second and any likely form with one or two more bound waters, which may last only among outer ones. The lowest of those was then taken, by that method and the potential's vibrations, or by DFT's own where those were in doubt. It's used in every method. The model with no outer waters uses the form from which that cluster was begun, which needn't be its own lowest. Except under its clusters, a species is described below as it is with no outer waters.", "outer_waters": "The learned potential searched about 250 arrangements of the outer waters on that form, and B3LYP-D4 relaxed the whole of the likeliest cluster in which the solute keeps its protons and ligands. Its vibrations are from one-sided differences of DFT's forces, less the potential's estimate of their anharmonic error. A solute X has the chemical potential of X(H₂O)₁₂, less that of (H₂O)₁₂ at a twelfth of the liquid's concentration. One minimum so stands for the liquid's many arrangements. Bound waters may come off as it relaxes, which leaves more than 12 outer ones, and those further ones are subtracted at water's own chemical potential. The solute's conformation isn't searched again among the waters, so it may keep an inner hydrogen bond that they would really open. A free ligand, or an ion with only water's ligands, usually has the mean of two or three independent searches. Any CCSD(T) value with outer waters is ωB97M-V's, plus what CCSD(T) changes in the reaction without them, in which each proton is for this counted as H₃O⁺ less H₂O. There is none if a species has another form among the waters.", "free_energies": "All methods share the terms for nuclear motion: a rigid rotor with B3LYP-D4's unscaled harmonic vibrations, from differences of its forces, with Grimme's free-rotor entropy for modes under about 100 cm⁻¹. Small imaginary wavenumbers, which waters' nearly free turns often give, count as real. The terms include the spin's multiplicity and the symmetry number, which for a complex and its clusters is that of its donors on the nearest ideal polyhedron, halved if it's chiral and its ligand isn't. A linear complex has the whole molecule's, if that is larger. Other forms, conformers and orbital degeneracy aren't counted. Solutes are at 1 mol/L, and water is the pure liquid.", "stand_ins": "So it searched again, with a closed-shell element standing in for the centre, for the forms and outer waters of [Fe(C₂O₄)₂(H₂O)₂]⁻, and for the forms and outer waters of [Fe(C₂O₄)₃]³⁻. DFT relaxed both results with the real element, and the second was taken if it was clearly lower or a new form.", "energies": "Final energies are single points by PySCF, in the def2-TZVPD basis with density fitting, in SMD's continuum of water at 25 °C, with SMD18's radii for Br and I and at least 2 Å for each metal. Elements past Kr have def2's scalar-relativistic core potentials, and there is no other relativity, no spin–orbit coupling and no counterpoise correction. The second continuum is C-PCM, with 1.2 times the van der Waals radii (1.32 Å for H, and at least 2.4 Å for metals) and no surface tensions. The values in a vacuum are on the same structures. There most ions with two or more negative charges don't bind their last electrons, which only the basis holds in. Open shells are unrestricted. Several fillings of the centre's open shell were tried where its levels lie close. ", "water": "With outer waters, a water molecule's chemical potential is the step from (H₂O)₁₂ to (H₂O)₁₃, by the means of about 16 searches of each. Without them, it's that of one molecule in the continuum, at 55.34 mol/L.", "properties": "Charges, spins and Wiberg's bond orders are of ωB97M-V's orbitals in SMD, in intrinsic atomic orbitals that are built on the free atoms' Hartree–Fock orbitals. The frontier levels are that calculation's too, where the lowest empty one is often a diffuse state, and the dipole is about the centre of mass.", "tests": "Of 464 species that were searched again with twice the starts, 13 came out over 14 kJ/mol lower with outer waters, which is 2.5 powers of ten in a constant, and 13 as much higher. The largest fall was 25 kJ/mol. Of 925 searches of outer waters on ions that had several, 1 ended over 25 kJ/mol above their middle one, or the lower of two. Such a stray is left out, but wouldn't be noticed in a complex with a ligand, which nearly always has only one. In 189 reactions with no outer waters, ωB97M-V/def2-QZVPPD was 2.9 kJ/mol from the main method on average (4.2% of their free energies' mean size). In 189 reactions with no outer waters, ωB97M-V by Psi4 was 0.9 kJ/mol from the main method on average (1.3% of their free energies' mean size).", "runs": "The runs below include those on rival forms, whose warnings needn't apply to the forms that are used."}, "results": [{"model": "with 12 outer waters", "equation": "[Fe(C₂O₄)₂(H₂O)₂]⁻ + C₂O₄²⁻ ⇌ [Fe(C₂O₄)₃]³⁻ + 2 H₂O", "known_error": "Against 553 binding constants that were measured, or follow from measured constants, ωB97M-V's values with 12 outer waters were 2.5 powers of ten off on average (50% of their mean size), with a mean error of +1.8. The other methods' average misses were: PBE0-D3(BJ) 3.3, r²SCAN-D4 2.9, CCSD(T) 2.5 (on 131). Between like-charged cases that differ only in the ion or the ligand, the 2741 changes were off by 67% of their measured mean size, and 92% of the 1754 of a power of ten or more had the right sign. Within one oxidation state, the 2708 changes were off by 67% of their measured mean size, and 92% of the 1736 of a power of ten or more had the right sign. The check of ωB97M-V, whose marks were 2 powers of ten, 50% and 85%, was missed. For the 172 with a ligand that we class, like this one, as binding by two donors, the mean error was +2.3, with a standard deviation of 1.8. For the 3 with this case's charges, the mean error was +1.6. For the 19 with this ion, the mean error was +2.4, with a standard deviation of 4.2. For the 9 with this ligand, the mean error was +1.9, with a standard deviation of 1.5.", "scatter": "Independent searches of one solute's outer waters scatter by about 6 kJ/mol, which here is a standard deviation of about 1.5 in the value.", "log₁₀ K of binding": {"ωB97M-V": 4.7, "PBE0-D3(BJ)": 4.1, "r²SCAN-D4": 2.9}, "agreement": "The 3 methods agree in sign, and span 1.8, or 38% of ωB97M-V's value. They share the structures and the model of the water, whose errors aren't in that spread."}, {"model": "with no outer waters", "equation": "[Fe(C₂O₄)₂(H₂O)₂]⁻ + C₂O₄²⁻ ⇌ [Fe(C₂O₄)₃]³⁻ + 2 H₂O", "known_error": "Against 553 binding constants that were measured, or follow from measured constants, ωB97M-V's values with no outer waters were 9.3 powers of ten off on average (185% of their mean size), with a mean error of +9.3. The other methods' average misses were: PBE0-D3(BJ) 10.0, r²SCAN-D4 10.1, LC-ωPBE-D3(BJ) 10.4, CCSD(T) 9.1 (on 188). Between like-charged cases that differ only in the ion or the ligand, the 2741 changes were off by 121% of their measured mean size, and 93% of the 1754 of a power of ten or more had the right sign. Within one oxidation state, the 2708 changes were off by 120% of their measured mean size, and 93% of the 1736 of a power of ten or more had the right sign. The check of ωB97M-V, whose marks were 2 powers of ten, 50% and 85%, was missed. For the 172 with a ligand that we class, like this one, as binding by two donors, the mean error was +9.8, with a standard deviation of 4.6. For the 3 with this case's charges, the mean error was +9.1. For the 19 with this ion, the mean error was +18.2, with a standard deviation of 9.7. For the 9 with this ligand, the mean error was +8.8, with a standard deviation of 1.9.", "log₁₀ K of binding": {"ωB97M-V": 14.9, "PBE0-D3(BJ)": 14.5, "r²SCAN-D4": 14.7, "LC-ωPBE-D3(BJ)": 15.0}, "agreement": "The 4 methods agree in sign, and span 0.5, or 3% of ωB97M-V's value. They share the structures and the model of the water, whose errors aren't in that spread.", "in_another_continuum": {"ωB97M-V in C-PCM": 20.4}}], "free_energy's_parts_kJ_per_mol": {"ωB97M-V energy in a vacuum": 49.2, "ωB97M-V SMD solvation": -130.3, "B3LYP-D4 nuclear motion, with spin and symmetry": -4.0, "total with no outer waters": -85.1, "ωB97M-V change to the model with outer waters": 58.2, "total with 12 outer waters": -26.9}, "species": [{"species": "[Fe(C₂O₄)₂(H₂O)₂]⁻", "spin": "sextet", "spins_tried": ["sextet"], "ωB97M-V_⟨S²⟩": 8.755, "coordination_number": 6, "shape": "octahedral", "opposite_each_other": ["H₂O and carboxyl O of C₂O₄", "H₂O and carboxyl O of C₂O₄", "carboxyl O of C₂O₄ and carboxyl O of C₂O₄"], "bonds_to_the_centre": [{"donor": "carboxyl O of C₂O₄", "B3LYP-D4_lengths_Å": [1.991, 1.999, 2.006, 2.009], "ωB97M-V_bond_orders": [0.34, 0.33, 0.3, 0.3]}, {"donor": "H₂O", "B3LYP-D4_lengths_Å": [2.115, 2.131], "ωB97M-V_bond_orders": [0.19, 0.19]}], "ωB97M-V_charges_e": {"Fe": 1.91, "C₂O₄, on average": -1.57, "H₂O, on average": 0.11}, "ωB97M-V_spin_on_the_centre": 4.32, "most_positive_proton": {"on": "O", "ωB97M-V_charge_e": 0.445, "B3LYP-D4_bond_length_Å": 0.972}, "ωB97M-V_levels_eV": {"highest filled": -10.034, "lowest empty": -1.219}, "ωB97M-V_dipole_D": 19.6, "ωB97M-V_SMD_solvation_energy_kJ_per_mol": -384.9, "B3LYP-D4_zero_point_energy_kJ_per_mol": 266.9, "symmetry_number": 1.0, "searched": {"relaxations by the learned potential": 1848, "constitutions ranked by DFT": 166, "forms that DFT began to relax": 22}, "its_clusters_with_outer_waters": [{"hydrogen_bonds_given_to_the_outer_waters": 4, "hydrogen_bonds_taken_from_them": 8, "ωB97M-V_charge_on_them_e": -0.03, "B3LYP-D4_bonds_to_the_centre_Å": {"carboxyl O of C₂O₄": [2.007, 2.021, 2.043, 2.049], "H₂O": [2.031, 2.049]}, "ωB97M-V_chemical_potential_less_that_with_no_outer_waters_kJ_per_mol": -27.1}]}, {"species": "C₂O₄²⁻", "spin": "singlet", "ωB97M-V_most_negative_donor's_charge_e": -0.78, "ωB97M-V_levels_eV": {"highest filled": -8.676, "lowest empty": 1.176}, "ωB97M-V_dipole_D": 0.0, "ωB97M-V_SMD_solvation_energy_kJ_per_mol": -932.7, "B3LYP-D4_zero_point_energy_kJ_per_mol": 61.3, "symmetry_number": 4, "searched": {"relaxations by the learned potential": 176, "constitutions ranked by DFT": 1, "forms that DFT began to relax": 2}, "its_clusters_with_outer_waters": [{"hydrogen_bonds_given_to_the_outer_waters": 0, "hydrogen_bonds_taken_from_them": 8, "ωB97M-V_charge_on_them_e": -0.58, "ωB97M-V_chemical_potential_less_that_with_no_outer_waters_kJ_per_mol": -24.8}, {"hydrogen_bonds_given_to_the_outer_waters": 0, "hydrogen_bonds_taken_from_them": 8, "ωB97M-V_charge_on_them_e": -0.53, "ωB97M-V_chemical_potential_less_that_with_no_outer_waters_kJ_per_mol": -19.6}, {"hydrogen_bonds_given_to_the_outer_waters": 0, "hydrogen_bonds_taken_from_them": 8, "ωB97M-V_charge_on_them_e": -0.59, "ωB97M-V_chemical_potential_less_that_with_no_outer_waters_kJ_per_mol": -25.5}]}, {"species": "[Fe(C₂O₄)₃]³⁻", "spin": "sextet", "spins_tried": ["sextet"], "ωB97M-V_⟨S²⟩": 8.755, "coordination_number": 6, "shape": "distorted octahedral", "bonds_to_the_centre": [{"donor": "carboxyl O of C₂O₄", "B3LYP-D4_lengths_Å": [2.034, 2.034, 2.035, 2.035, 2.035, 2.035], "ωB97M-V_bond_orders": [0.28, 0.28, 0.28, 0.28, 0.28, 0.28]}], "ωB97M-V_charges_e": {"Fe": 1.9, "C₂O₄, on average": -1.63}, "ωB97M-V_spin_on_the_centre": 4.31, "ωB97M-V_levels_eV": {"highest filled": -9.751, "lowest empty": -0.713}, "ωB97M-V_dipole_D": 0.03, "ωB97M-V_SMD_solvation_energy_kJ_per_mol": -1386.3, "B3LYP-D4_zero_point_energy_kJ_per_mol": 205.8, "symmetry_number": 3.0, "searched": {"relaxations by the learned potential": 792, "constitutions ranked by DFT": 53, "forms that DFT began to relax": 10}, "B3LYP-D4_harmonic_wavenumbers_cm⁻¹": "34 34 48 49 50 57 120 123 139 143 183 185 218 225 225 295 316 317 345 345 348 490 490 491 519 520 539 581 581 584 770 770 778 853 853 854 892 893 902 1301 1301 1304 1399 1399 1419 1680 1680 1682 1684 1684 1712", "B3LYP-D4_atoms_Å": "Fe 0.000 0.000 0.000; O -1.248 1.573 0.325; C -0.933 2.372 1.281; O -1.566 3.368 1.627; C 0.386 1.973 2.025; O 0.940 0.911 1.557; O 0.803 2.652 2.961; O 1.595 -1.222 -0.322; C 2.398 -0.885 -1.267; O 3.408 -1.498 -1.608; C 1.985 0.434 -2.003; O 0.912 0.968 -1.540; O 2.666 0.869 -2.930; O -0.863 -1.358 1.245; C -1.781 -2.103 0.739; O -2.411 -2.976 1.334; C -2.065 -1.812 -0.773; O -1.334 -0.874 -1.263; O -2.919 -2.454 -1.381", "its_clusters_with_outer_waters": [{"hydrogen_bonds_given_to_the_outer_waters": 0, "hydrogen_bonds_taken_from_them": 11, "ωB97M-V_charge_on_them_e": -0.65, "B3LYP-D4_bonds_to_the_centre_Å": {"carboxyl O of C₂O₄": [2.024, 2.024, 2.026, 2.039, 2.039, 2.042]}, "ωB97M-V_chemical_potential_less_that_with_no_outer_waters_kJ_per_mol": -10.3}], "the_first_cluster's_B3LYP-D4_atoms_Å": "Fe 0.000 0.000 0.000; O -1.093 1.689 0.245; C -0.821 2.415 1.262; O -1.394 3.464 1.569; C 0.353 1.867 2.136; O 0.824 0.751 1.707; O 0.758 2.480 3.121; O 1.450 -1.433 -0.124; C 2.434 -1.185 -0.903; O 3.386 -1.939 -1.125; C 2.345 0.208 -1.600; O 1.281 0.861 -1.310; O 3.246 0.586 -2.350; O -1.161 -1.299 1.059; C -2.036 -1.944 0.390; O -2.796 -2.807 0.844; C -2.095 -1.557 -1.121; O -1.220 -0.685 -1.463; O -2.929 -2.075 -1.864; O -2.268 -3.712 3.433; H -2.859 -4.470 3.552; H -2.463 -3.386 2.526; O 2.898 3.085 -3.541; H 3.023 2.204 -3.122; H 3.659 3.185 -4.132; O -3.465 -5.100 -0.565; H -4.091 -4.911 -1.281; H -3.334 -4.235 -0.116; O 0.199 4.644 4.781; H 0.399 3.933 4.132; H 0.624 5.436 4.420; O 5.662 -1.658 -2.713; H 4.834 -1.664 -2.185; H 5.663 -0.792 -3.146; O -3.587 4.216 0.002; H -2.808 3.951 0.542; H -3.906 5.030 0.419; O 3.622 0.357 1.604; H 4.013 0.938 2.273; H 2.656 0.489 1.701; O -0.816 -5.118 -1.630; H -0.282 -4.743 -0.892; H -1.734 -5.144 -1.287; O -2.500 4.536 3.994; H -2.267 4.127 3.139; H -1.617 4.670 4.402; O 0.751 -4.107 0.441; H 0.869 -3.144 0.310; H 1.655 -4.451 0.266; O -2.801 -1.373 -4.560; H -3.464 -1.930 -4.995; H -2.853 -1.622 -3.609; O 3.445 -4.562 -0.186; H 3.460 -3.638 -0.526; H 3.598 -5.116 -0.966"}], "run_times": ["a search by a learned potential (OrbMol-v2, with a cheap continuum), with single points by B3LYP-D4 in C-PCM water in PySCF (25 atoms): 753 s on 16 vCPUs (AMD EPYC).", "relaxation of the likeliest forms by B3LYP-D4 in C-PCM water, in PySCF, 6 runs (22 atoms): 490 to 1,601 s each on 16 vCPUs (AMD EPYC).", "a search by a learned potential (OrbMol-v2, with a cheap continuum), with single points and forces by B3LYP-D4 in C-PCM water in PySCF, 3 runs (25 to 28 atoms): 943 to 2,391 s each on 16 vCPUs (AMD EPYC, Intel Xeon).", "a search by a learned potential (OrbMol-v2, with a cheap continuum and a closed-shell stand-in for the centre), with single points by B3LYP-D4 in C-PCM water in PySCF (25 atoms): 981 s on 16 vCPUs (AMD EPYC).", "a search by a learned potential (OrbMol-v2, with a cheap continuum and a closed-shell stand-in for the centre), with single points and forces by B3LYP-D4 in C-PCM water in PySCF, 3 runs (25 to 28 atoms): 1,164 to 1,856 s each on 16 vCPUs (AMD EPYC).", "relaxation of the likeliest forms by B3LYP-D4 in C-PCM water, in PySCF (16 atoms): 170 s on 8 vCPUs (AMD EPYC).", "a search by a learned potential (OrbMol-v2, with a cheap continuum), with single points by B3LYP-D4 in C-PCM water in PySCF, 2 runs (3 to 6 atoms): 18 to 52 s each on 8 vCPUs (AMD EPYC).", "relaxation of the likeliest forms by B3LYP-D4 in C-PCM water, in PySCF, 2 runs (3 to 6 atoms): 17 to 27 s each on 4 vCPUs (AMD EPYC).", "vibrations by B3LYP-D4 in C-PCM water, in PySCF, 2 runs (3 to 6 atoms): 5 to 36 s each on 4 vCPUs (AMD EPYC).", "def2-TZVPD single points in PySCF, in four functionals in SMD water, and in ωB97M-V also in C-PCM and a vacuum, 3 runs (3 to 16 atoms): 11 to 945 s each on 4 vCPUs (AMD EPYC).", "def2-TZVPD single points in PySCF, in four functionals in SMD water, and in ωB97M-V also in C-PCM and a vacuum, 5 runs (19 to 22 atoms): 645 to 1,242 s each on 8 vCPUs (AMD EPYC).", "vibrations by B3LYP-D4 in C-PCM water, in PySCF, 2 runs (19 atoms): 1,124 to 2,338 s each on 16 vCPUs (AMD EPYC, Intel Xeon).", "a search of outer waters by a learned potential (OrbMol-v2, with a cheap continuum), 5 runs (42 to 55 atoms): 415 to 819 s each on 32 vCPUs (AMD EPYC, Intel Xeon).", "relaxation with outer waters by B3LYP-D4 in C-PCM water, in PySCF, 4 runs (55 atoms): 1,410 to 2,437 s each on 32 vCPUs (AMD EPYC, Intel Xeon).", "a search of outer waters by a learned potential (OrbMol-v2, with a cheap continuum), with a closed-shell stand-in for the centre, 2 runs (55 atoms): 764 to 1,014 s each on 32 vCPUs (Intel Xeon).", "vibrations with outer waters by B3LYP-D4 in C-PCM water, in PySCF, 12 runs (42 to 55 atoms): 1,340 to 3,672 s each on 32 vCPUs (AMD EPYC, Intel Xeon).", "def2-TZVPD single points in PySCF, in three functionals in SMD water, 2 runs (55 atoms): 1,848 to 1,916 s each on 32 vCPUs (AMD EPYC, Intel Xeon).", "relaxation with outer waters by B3LYP-D4 in C-PCM water, in PySCF, 3 runs (42 atoms): 591 to 2,362 s each on 16 vCPUs (AMD EPYC, Intel Xeon).", "def2-TZVPD single points in PySCF, in three functionals in SMD water, 3 runs (42 atoms): 539 to 714 s each on 16 vCPUs (AMD EPYC)."]}